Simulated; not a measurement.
{"formula": "Sr2Ag16In", "space_group": "R3m", "property": "Bader charges", "method": {"name": "r²SCAN, with Bader's analysis of the density", "program": "our DFT code", "known_error": "In our tests on over 100 crystals, our DFT code's and VASP's mean charges of an element differed by 0.01 e in the median, and by about 0.3 e at most, in perchlorates, where our DFT code's match a calculation with all the electrons."}, "notes": ["Sites are numbered by element in the order of the structure's list, and are given only where an element's atoms differ by 0.05 e or more.", "A Bader charge is not an oxidation state: in a salt it's usually smaller, and in an alloy it also counts how the atoms share the space.", "Our own script averages the atoms' charges, and gives any maximum of the density on a bond between two like atoms of a non-metal or metalloid to those atoms.", "Electrons between the atoms, as in an electride, count as an atom's unless the density has a maximum there."], "values": {"mean_charges_e": {"Sr": 1.44, "Ag": -0.2, "In": 0.33}, "charges_of_unlike_sites_e": {"Ag1": -0.16, "Ag2": -0.16, "Ag3": -0.22, "Ag4": -0.25, "Ag5": -0.19}, "mean_basin_volumes_Å3": {"Sr": 20.0, "Ag": 20.3, "In": 21.2}}, "structure": {"cell": {"a": 9.702, "c": 14.181}, "sites": [["Sr", "3a", 0, 0, 0], ["Sr", "3a", 0, 0, 0.311], ["Ag", "3a", 0, 0, 0.5532], ["Ag", "9b", 0.1656, 0.8344, 0.4846], ["Ag", "9b", 0.1669, 0.8331, 0.1386], ["Ag", "9b", 0.1682, 0.8318, 0.8315], ["Ag", "18c", -0.0001, 0.3014, 0.6508], ["In", "3a", 0, 0, 0.7494]], "relaxed_in": "r²SCAN", "starting_structure": "a calculated one from the Alexandria database"}, "ground_state": {"method": "r²SCAN", "program": "our DFT code", "energy_above_hull_meV_per_atom": 18, "magnetic_order": "none"}, "run_times": {"this_property": ["Our DFT code, r²SCAN single point with Bader charges (19 atoms, 256 k-points): 49 s on 16 vCPUs (Intel Xeon)."]}}